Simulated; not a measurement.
{"material": "YRh on Si(001)", "family": "metallic compounds on silicon and germanium", "design": {"semiconductor": "Si", "face": "(001)", "contact": "YRh"}, "name": "YRh on Si(001)", "semiconductor": "Si", "semiconductor_face": "(001)", "contact": "YRh", "contact_structure": "relaxed from COD 2310893", "contact_space_group": "Pm-3m", "spin": "none, so any magnetic order is left out", "terminating_element": null, "segregated_element": null, "method": "Periodic cells of alternating semiconductor and contact, each with two interfaces and its own orientation of the contact, which takes the strain. The learned potential PET-MAD chose each cell's endings and arrangement. Our DFT code then relaxed all but the semiconductor's middle in r²SCAN (PAW, 480 eV). A barrier joins r²SCAN's Fermi level to the bulk's HSE06 band edges through the electrostatic potential in that middle, with spin–orbit coupling in the valence edge. It and the interface energy are means of the cell's two interfaces. The interface energy is against the bulk semiconductor and the strained contact, whose strain energy is the learned potential's, at the chemical potentials given, which are in the middle of any range that is left free, and against the pure element for any added atoms. That with no reservoir has each cell at the potentials that favour it least, of those that the two crystals allow. A relaxation has settled once its forces are under 0.12 eV/Å and the next step promises under 0.03 eV, or once they are under 0.35 eV/Å and two steps have gained under 0.03 eV.", "check_against_measurements": {"summary": "This method failed its comparison with measurements on such contacts. Against published barriers of 12 compound contacts on Si and Ge, half of them sputtered nitrides and most with one reading, it was 0.30 eV off (root mean square). The difference between two contacts was 0.36 eV off, which is worse than the 0.26 eV of predicting none, and had the right sign in only 7 of 18 pairs that differ by 0.2 eV or more. Three of the nitrides, including the worst miss, had an amorphous layer at the interface, which the calculation lacks, but it fails without them too. SiGe and interface energies are unchecked. So these values are this method's, and aren't known to be a real contact's.", "properties": {}}, "notes": ["every interface is clean and at 0 K; the search lets the outer 3 to 4 Å of each crystal mix, which for a reactive metal can take up most or all of the contact, as that may be only 11 Å thick", "the search is short and can miss the lowest arrangement, and the barriers have no image lowering or band bending", "the k-mesh is shifted to leave out the zone's centre, so states at a band's very edge aren't sampled; a negative barrier means that the Fermi level lies in the band, and its size is rough", "VASP supplied the band edges' small steps from the k-mesh to the true extrema, and the spin–orbit shift"], "caution": "Some of these results are doubtful; see the notes after them.", "electron_barrier_eV": 0.06, "hole_barrier_eV": 1.06, "hse06_band_gap_eV": 1.12, "interface_energy_J_per_m2": -0.45, "interface_energy_with_no_reservoir_J_per_m2": -0.45, "values_are": "means over the cells", "cells_without_a_result": 0, "barrier_standard_error_eV": 0.14, "barrier_standard_error_is": "from the 0.14 eV by which such a contact's cells usually scatter", "chemical_potentials_against_the_elements_eV": {"Si": 0.0, "Y": -0.89, "Rh": -0.89}, "cells": [{"contact_face": "(100)", "contact_strains_percent": [0.7, 0.7], "area_angstrom2": 59.2, "formula": "Rh24Si71Y24", "electron_barrier_eV": 0.06, "hole_barrier_eV": 1.06, "interface_energy_J_per_m2": -0.45, "rough_electron_barriers_at_the_semiconductors_upper_and_lower_faces_from_the_field_in_its_middle_eV": [0.12, -0.01], "depth_of_the_deepest_atom_whose_bonding_differs_from_the_bulks_angstrom": 4.1, "k_mesh": [4, 4, 1], "largest_force_eV_per_angstrom": 0.072, "relaxation_settled": true, "thickest_mixed_layer_angstrom": 3.5, "contact_atoms": 48, "contact_atoms_over_3.6_angstrom_from_the_semiconductors": 22, "structure_from_the_learned_potential": {"lattice_angstrom": [[7.693, 0.0, 0.0], [0.0, 7.693, 0.0], [0.042, 2.864, 38.996]], "species": ["Y", "Y", "Y", "Y", "Y", "Si", "Rh", "Si", "Si", "Si", "Rh", "Si", "Rh", "Rh", "Si", "Si", "Rh", "Y", "Y", "Si", "Si", "Si", "Si", "Si", "Si", "Si", "Si", "Si", "Si", "Si", "Si", "Si", "Si", "Si", "Si", "Si", "Si", "Si", "Si", "Si", "Si", "Si", "Si", "Si", "Si", "Si", "Si", "Si", "Si", "Si", "Si", "Si", "Si", "Si", "Si", "Si", "Si", "Si", "Si", "Si", "Si", "Si", "Si", "Si", "Si", "Si", "Si", "Si", "Si", "Si", "Si", "Si", "Si", "Si", "Si", "Y", "Si", "Si", "Si", "Si", "Rh", "Rh", "Rh", "Y", "Si", "Si", "Rh", "Si", "Si", "Y", "Y", "Y", "Y", "Y", "Rh", "Rh", "Rh", "Rh", "Rh", "Y", "Y", "Y", "Y", "Y", "Rh", "Rh", "Rh", "Rh", "Rh", "Y", "Y", "Y", "Y", "Y", "Rh", "Rh", "Rh", "Rh", "Rh"], "cartesian_positions_angstrom": [[2.28, 5.173, -14.535], [5.309, 6.522, -14.405], [3.756, 1.904, -14.192], [6.639, 3.368, -14.179], [0.705, 0.548, -13.869], [7.726, 5.614, -12.858], [1.438, 3.264, -12.634], [3.835, 4.306, -12.354], [3.44, 7.092, -12.271], [5.856, 0.486, -12.082], [5.2, 2.618, -11.33], [2.558, 1.707, -11.328], [5.715, 5.712, -11.254], [1.916, 5.622, -11.219], [7.302, 3.891, -11.2], [0.058, 7.018, -10.77], [0.051, 1.641, -10.663], [3.952, 7.705, -9.525], [3.736, 3.987, -9.433], [6.075, 2.015, -9.002], [1.632, 1.846, -8.936], [1.307, 5.754, -8.906], [6.338, 5.801, -8.904], [5.89, 3.87, -7.501], [1.857, 7.649, -7.501], [5.899, 0.067, -7.511], [1.76, 3.805, -7.487], [3.83, 3.848, -6.188], [3.875, -0.012, -6.181], [-0.023, 3.838, -6.037], [0.023, 0.019, -6.077], [3.846, 5.77, -4.76], [3.846, 1.923, -4.76], [0.0, 5.77, -4.76], [0.0, 1.923, -4.76], [5.77, 1.923, -3.4], [5.77, 5.77, -3.4], [1.923, 1.923, -3.4], [1.923, 5.77, -3.4], [5.77, 3.846, -2.04], [5.77, 7.693, -2.04], [1.923, 3.846, -2.04], [1.923, 7.693, -2.04], [0.0, 0.0, -0.68], [0.0, 3.846, -0.68], [3.846, 0.0, -0.68], [3.846, 3.846, -0.68], [0.0, 1.923, 0.68], [0.0, 5.77, 0.68], [3.846, 1.923, 0.68], [3.846, 5.77, 0.68], [1.923, 5.77, 2.04], [1.923, 1.923, 2.04], [5.77, 5.77, 2.04], [5.77, 1.923, 2.04], [1.923, 7.693, 3.4], [1.923, 3.846, 3.4], [5.77, 7.693, 3.4], [5.77, 3.846, 3.4], [3.846, 3.846, 4.76], [3.846, 0.0, 4.76], [0.0, 3.846, 4.76], [0.0, 0.0, 4.76], [3.856, 5.779, 6.144], [3.786, 1.911, 6.069], [7.766, 5.793, 6.148], [7.665, 1.904, 6.124], [5.678, 1.864, 7.402], [5.808, 5.865, 7.456], [1.907, 1.87, 7.47], [1.992, 5.776, 7.604], [5.745, 3.838, 8.618], [2.016, 3.726, 8.888], [5.59, 0.064, 8.932], [2.099, 0.069, 9.017], [0.025, 5.767, 9.864], [7.607, 0.871, 9.93], [7.491, 3.114, 10.036], [4.077, 4.057, 10.187], [3.54, 0.358, 10.892], [5.82, 0.055, 11.381], [1.276, 7.619, 11.616], [3.328, 5.796, 11.597], [2.136, 2.833, 11.744], [5.0, 2.428, 11.781], [5.552, 5.463, 11.917], [7.032, 3.744, 12.282], [7.451, 1.329, 12.782], [1.329, 5.384, 12.811], [6.828, 6.462, 14.346], [3.86, 4.752, 14.396], [2.279, 0.187, 14.414], [5.282, 1.765, 14.608], [0.633, 3.333, 14.827], [6.027, 4.075, 16.289], [3.014, 2.505, 16.208], [7.634, 0.909, 16.138], [4.552, 7.089, 16.147], [1.51, 5.694, 16.053], [3.761, 4.834, 17.884], [0.697, 3.292, 18.048], [5.312, 1.738, 17.931], [2.236, 0.201, 17.846], [6.868, 6.37, 17.873], [6.085, 4.056, 19.628], [3.003, 2.517, 19.598], [7.632, 0.976, 19.62], [4.55, 7.128, 19.594], [1.458, 5.599, 19.643], [3.763, 4.836, 21.319], [0.694, 3.299, 21.473], [5.341, 1.749, 21.282], [2.227, 0.223, 21.232], [6.867, 6.354, 21.349], [6.096, 4.044, 23.06], [3.008, 2.638, 22.971], [7.603, 0.978, 23.136], [4.59, 7.07, 22.954], [1.438, 5.584, 23.168]]}, "structure_relaxed_in_r2scan": {"lattice_angstrom": [[7.693, 0.0, 0.0], [0.0, 7.693, 0.0], [-0.008, 2.938, 39.082]], "species": ["Y", "Y", "Y", "Y", "Y", "Si", "Rh", "Si", "Si", "Si", "Rh", "Si", "Rh", "Rh", "Si", "Si", "Rh", "Y", "Y", "Si", "Si", "Si", "Si", "Si", "Si", "Si", "Si", "Si", "Si", "Si", "Si", "Si", "Si", "Si", "Si", "Si", "Si", "Si", "Si", "Si", "Si", "Si", "Si", "Si", "Si", "Si", "Si", "Si", "Si", "Si", "Si", "Si", "Si", "Si", "Si", "Si", "Si", "Si", "Si", "Si", "Si", "Si", "Si", "Si", "Si", "Si", "Si", "Si", "Si", "Si", "Si", "Si", "Si", "Si", "Si", "Y", "Si", "Si", "Si", "Si", "Rh", "Rh", "Rh", "Y", "Si", "Si", "Rh", "Si", "Si", "Y", "Y", "Y", "Y", "Y", "Rh", "Rh", "Rh", "Rh", "Rh", "Y", "Y", "Y", "Y", "Y", "Rh", "Rh", "Rh", "Rh", "Rh", "Y", "Y", "Y", "Y", "Y", "Rh", "Rh", "Rh", "Rh", "Rh"], "cartesian_positions_angstrom": [[2.321, 5.129, -14.604], [5.358, 6.463, -14.463], [3.774, 1.81, -14.233], [6.642, 3.271, -14.194], [0.761, 0.488, -13.776], [7.703, 5.553, -12.93], [1.484, 3.222, -12.758], [3.871, 4.273, -12.408], [3.537, 6.853, -12.298], [5.76, 0.469, -12.175], [5.162, 2.55, -11.279], [2.636, 1.772, -11.374], [5.713, 5.659, -11.22], [1.815, 5.558, -11.222], [7.382, 3.895, -11.228], [0.0, 7.058, -10.92], [0.163, 1.683, -10.683], [3.903, 7.722, -9.642], [3.73, 4.037, -9.456], [6.148, 2.004, -9.058], [1.643, 1.898, -8.893], [1.28, 5.755, -8.922], [6.339, 5.81, -8.914], [5.9, 3.839, -7.516], [1.839, 7.67, -7.504], [5.878, 0.068, -7.545], [1.765, 3.824, -7.46], [3.842, 3.852, -6.187], [3.864, -0.008, -6.191], [-0.03, 3.847, -6.033], [0.002, 0.012, -6.091], [3.846, 5.77, -4.76], [3.846, 1.923, -4.76], [0.0, 5.77, -4.76], [0.0, 1.923, -4.76], [5.77, 1.923, -3.4], [5.77, 5.77, -3.4], [1.923, 1.923, -3.4], [1.923, 5.77, -3.4], [5.77, 3.846, -2.04], [5.77, 7.693, -2.04], [1.923, 3.846, -2.04], [1.923, 7.693, -2.04], [0.0, 0.0, -0.68], [0.0, 3.846, -0.68], [3.846, 0.0, -0.68], [3.846, 3.846, -0.68], [0.0, 1.923, 0.68], [0.0, 5.77, 0.68], [3.846, 1.923, 0.68], [3.846, 5.77, 0.68], [1.923, 5.77, 2.04], [1.923, 1.923, 2.04], [5.77, 5.77, 2.04], [5.77, 1.923, 2.04], [1.923, 7.693, 3.4], [1.923, 3.846, 3.4], [5.77, 7.693, 3.4], [5.77, 3.846, 3.4], [3.846, 3.846, 4.76], [3.846, 0.0, 4.76], [0.0, 3.846, 4.76], [0.0, 0.0, 4.76], [3.836, 5.775, 6.142], [3.797, 1.911, 6.077], [7.73, 5.793, 6.144], [7.668, 1.91, 6.121], [5.695, 1.856, 7.413], [5.777, 5.873, 7.471], [1.909, 1.92, 7.466], [1.953, 5.768, 7.588], [5.762, 3.829, 8.625], [2.051, 3.76, 8.91], [5.552, 0.076, 8.961], [1.985, 0.074, 8.946], [-0.004, 5.798, 9.958], [7.566, 0.881, 9.999], [7.531, 3.134, 10.084], [4.124, 4.095, 10.204], [3.588, 0.163, 10.641], [5.767, 0.154, 11.41], [1.395, 7.701, 11.564], [3.292, 5.755, 11.628], [2.236, 2.819, 11.771], [5.112, 2.526, 11.85], [5.533, 5.504, 12.014], [7.107, 3.803, 12.31], [7.493, 1.353, 12.761], [1.336, 5.385, 12.827], [6.828, 6.463, 14.414], [3.895, 4.754, 14.476], [2.314, 0.157, 14.433], [5.344, 1.782, 14.642], [0.676, 3.348, 14.893], [6.05, 4.062, 16.34], [3.045, 2.495, 16.261], [7.662, 0.934, 16.253], [4.561, 7.115, 16.198], [1.523, 5.682, 16.184], [3.774, 4.825, 17.947], [0.711, 3.279, 18.165], [5.335, 1.735, 17.984], [2.264, 0.211, 17.889], [6.874, 6.356, 17.922], [6.099, 4.061, 19.688], [3.029, 2.524, 19.673], [7.64, 0.957, 19.69], [4.567, 7.12, 19.638], [1.47, 5.6, 19.686], [3.767, 4.837, 21.366], [0.699, 3.286, 21.614], [5.35, 1.75, 21.321], [2.252, 0.208, 21.253], [6.877, 6.34, 21.393], [6.083, 4.071, 23.092], [3.059, 2.624, 22.977], [7.589, 0.906, 23.179], [4.575, 7.077, 22.977], [1.443, 5.6, 23.196]]}}], "notes_on_the_results": {"notes": ["at electron barriers under 0.11 eV the Fermi level is inside r²SCAN's own conduction band, whose electrons may hold the barrier up", "in its cell the two crystals have mixed, so the interface isn't abrupt: the barrier there is that of the mixed layer found, and not of the contact's own crystal and face, and the interface energy includes the heat of that reaction, as far as this thin cell and short search let it go"]}, "run_times": ["structure search with the learned potential PET-MAD (119 atoms): 471 s on 16 vCPUs (AMD EPYC).", "r²SCAN relaxation in our DFT code (119 atoms): 80 s on 16 vCPUs (AMD EPYC).", "r²SCAN single point in our DFT code (119 atoms): 610 s on 16 vCPUs (Intel Xeon)."]}